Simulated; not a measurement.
{"formula": "Ag5ScF8", "space_group": "C2", "property": "Seebeck coefficient against doping and temperature", "of": {"carriers": "electrons"}, "method": {"name": "Boltzmann equation at a constant relaxation time, on HSE06's bands with spin–orbit coupling, as our own script fitted them to its levels and r²SCAN's", "program": "The DFT code and BoltzTraP2 26.3.1", "known_error": "In our only tests with gaps over 1 eV in r²SCAN, on three oxides and TiCoSb, whose gaps reach 2.2 eV, it fell short of all 14 measured coefficients, typically by a third."}, "notes": ["BoltzTraP2 interpolated the bands from 139 k-points that symmetry leaves distinct, and misses further points near the edges by about 1 meV.", "Each mass is that of one parabolic band with as many electrons and the same conductivity or Seebeck coefficient.", "The values without an axis are for grains of all orientations side by side. In so low a symmetry the axes are the conductivity's principal ones, which are found anew at each doping and temperature.", "While one sign of carrier conducts, the coefficient depends on how the relaxation time changes with energy, and not on its length. The second set of values has scattering in proportion to the density of states, which in doped crystals missed measurements by more, nearly always falling short, and sometimes had the wrong sign.", "The highest power factor is sought among the dopings of 10¹⁷ to 10²¹ per cm³ that give the coefficient the carriers' own sign, and leave the Fermi level within 0.5 eV of the gap.", "Doping only moves the Fermi level in the static crystal's bands, which is crude at 10²¹ per cm³. Phonon drag and polarons are left out, and whether the crystal can be so doped or so heated isn't calculated.", "The remaining notes are on the crystal's structure and ground state.", "r²SCAN puts Cu's and Ag's filled d levels too high, so such a compound's gap is typically 1 to 2 eV too narrow, and can close."], "caution": "Some of these results are doubtful; see the notes after them.", "structure": {"cell": {"a": 9.285, "b": 7.385, "c": 7.308, "beta": 125.32}, "sites": [["Ag", "2a", 0, 0, 0], ["Ag", "4c", 0.1649, 0.2396, 0.5366], ["Ag", "4c", 0.1527, 0.4824, 0.9844], ["Sc", "2b", 0, 0.7411, 0.5], ["F", "4c", 0.0013, 0.7457, 0.2223], ["F", "4c", 0.0999, 0.1983, 0.8356], ["F", "4c", 0.1863, 0.5468, 0.6514], ["F", "4c", 0.1976, 0.9225, 0.6272]], "relaxed_in": "r²SCAN", "starting_structure": "a calculated one from the Alexandria database"}, "values": {"net_doping_per_cm3": [1e+18, 1e+19, 1e+20, 1e+21], "seebeck_coefficient_microvolt_per_K": {"300 K": [-413, -222, -73, null], "600 K": [-504, -308, -131, null], "900 K": [-557, -360, -174, null]}, "seebeck_coefficient_with_scattering_by_density_of_states_microvolt_per_K": {"300 K": [-364, -178, -49, null], "600 K": [-456, -262, -96, null], "900 K": [-508, -312, -133, null]}, "seebeck_coefficient_by_axis_microvolt_per_K": {"best conducting": {"300 K": [-413, -221, -73, null], "600 K": [-503, -307, -131, null], "900 K": [-556, -359, -173, null]}, "second": {"300 K": [-413, -222, -74, null], "600 K": [-504, -308, -132, null], "900 K": [-557, -360, -174, null]}, "third": {"300 K": [-413, -222, -74, null], "600 K": [-504, -308, -132, null], "900 K": [-557, -360, -175, null]}}, "conductivity_over_relaxation_time_1e18_per_ohm_m_s": {"300 K": [0.052, 0.52, 5.0, null], "600 K": [0.051, 0.51, 5.0, null], "900 K": [0.05, 0.5, 4.9, null]}, "conductivity_over_relaxation_time_by_axis_1e18_per_ohm_m_s": {"best conducting": {"300 K": [0.058, 0.58, 5.6, null], "600 K": [0.057, 0.57, 5.5, null], "900 K": [0.055, 0.55, 5.4, null]}, "second": {"300 K": [0.053, 0.53, 5.2, null], "600 K": [0.052, 0.52, 5.1, null], "900 K": [0.051, 0.51, 5.0, null]}, "third": {"300 K": [0.045, 0.45, 4.4, null], "600 K": [0.044, 0.44, 4.3, null], "900 K": [0.043, 0.43, 4.3, null]}}, "fermi_level_above_the_conduction_band_bottom_eV": {"300 K": [-0.06, 0.01, 0.14, null], "600 K": [-0.17, -0.05, 0.12, null], "900 K": [-0.31, -0.12, 0.1, null]}, "conductivity_mass_in_electron_masses": {"300 K": [0.54, 0.54, 0.56, null], "600 K": [0.55, 0.55, 0.56, null], "900 K": [0.56, 0.56, 0.57, null]}, "seebeck_mass_in_electron_masses": {"300 K": [0.53, 0.54, 0.55, null], "600 K": [0.54, 0.54, 0.55, null], "900 K": [0.54, 0.55, 0.55, null]}, "highest_power_factor_over_relaxation_time_1e10_W_per_m_K2_s": {"300 K": 3.1, "600 K": 8.6, "900 K": 16}, "doping_at_that_power_factor_per_cm3": {"300 K": 3e+19, "600 K": 1e+20, "900 K": 2e+20}, "seebeck_coefficient_at_that_power_factor_microvolt_per_K": {"300 K": -132, "600 K": -134, "900 K": -134}, "gap_of_these_bands_eV": 2.71}, "ground_state": {"method": "r²SCAN", "program": "dft", "energy_above_hull_meV_per_atom": 29, "magnetic_order": "none"}, "notes_on_the_results": {"notes": ["The bands are r²SCAN's, corrected by a fit to HSE06's own levels at 40 k-points. Near the edges the fit misses a point that is left out of it by about 3 meV, on average.", "The bands have a gap of 2.71 eV, against a gap of 1.29 eV in r²SCAN with spin–orbit coupling.", "Within 0.3 eV of their bottom, the conduction bands have minima at Γ (one valley).", "A null Seebeck coefficient at one doping is where the Fermi level would lie over 0.5 eV beyond the gap, which wasn't calculated.", "The remaining notes are on the crystal's structure and ground state.", "Another structure of this formula, one built by analogy with a form of TlAg₅F₈, in space group I-4, lies 13 meV per atom below the crystal."]}, "run_times": {"this_property": ["r²SCAN+SOC single point with band energies, 4 runs (14 atoms, 45 k-points): from 16 s (bands at 10 k-points) to 38 s (bands at 80 k-points) on 16 vCPUs, summing to 1.8 min.", "Gaussian-process model of a hybrid's correction to the bands, 3 runs: 1 to 3 s each on 4 vCPUs (Intel Xeon), summing to 6 s.", "HSE06+SOC single point with band energies, 3 runs (14 atoms, 3×3×3 k-mesh, light settings): from 2.1 min (bands at 9 k-points) to 3.1 min (bands at 12 k-points) on 16 vCPUs, summing to 7.4 min.", "BoltzTraP2, band interpolation and Boltzmann transport (14 atoms, 34 bands, 139 irreducible k-points): 14 s on 4 vCPUs (Intel Xeon).", "BoltzTraP2, band interpolation and search for valleys (14 atoms, 34 bands, 139 irreducible k-points): 4 s on 4 vCPUs (Intel Xeon).", "Together these used 2.5 vCPU-hours."]}}